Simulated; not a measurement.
{"material": "amorphous Be₀.₈Hf₀.₂O₁.₂ on GaN", "family": "amorphous insulators on GaN and silicon carbide", "design": {"channel": "GaN", "host": "Be", "guest": "Hf", "share": 0.2, "nitrogen": 0}, "what": "one cell of amorphous Be₀.₈Hf₀.₂O₁.₂", "formula": "Be48Hf12O72", "method": "Quenched from the melt with the learned potential PET-MAD, which also gave the vibrations, and relaxed with its cell in r²SCAN (our DFT code). The gap with vibrations is from one snapshot, so its difference from the gap at rest is noisy. A gap is at Γ. It passes over one filled level for every 20 anions, and up to as many empty ones that are spread over fewer than ten atoms. The optical permittivity is from r²SCAN in VASP.", "check_against_measurements": {"summary": "Barriers for holes were compared with 18 photoemission values from three groups, mostly of simple oxides on GaN. A change of insulator within one group's values was 0.63 eV off, against 1.03 eV for predicting no change, but among the metal oxides alone it was hardly better than predicting no change. Barriers for electrons failed the same check (1.6 eV off, no better than no change), and oxynitrides, the interface's own dipole and the other properties are unchecked.", "properties": {"barrier for holes": {"bar": "missed, with an error in a change of 0.63 eV, where 0.5 was allowed and predicting no change gives 1.03", "least_change_taken_as_resolved": "0.65 eV"}}, "failed": {"barrier for electrons": "an error in a change of 1.63 eV, against a bar of 0.50 and 1.60 for predicting no change"}}, "known_limit": "Against 12 measured cases on GaN and SiC, ten of this method's conduction edges were within about 0.8 eV, as often high as low. MgO's was about 3 eV too low, and that of an oxide of Al and Ti 1.5 eV too high. So a change in the barrier for electrons between insulators was no better than predicting none.", "caveats": ["By our own rule, a cell is partly crystallised if its cations' strongest Bragg peak is over half a perfect crystal's. Glassy ones have 0.15 to 0.4 of it, and some lie between.", "The hybrid's gaps of these glasses can miss those of real films by about 2 eV either way. Silica's is 9.9 eV against a measured 8.9 (Afanas'ev and Stesmans, 2000), and MgO's barriers on GaN are 2.3 eV for holes and 0.1 for electrons, against a measured 1.2 and 2.8 (Supardan and colleagues, 2019)."], "quench_ps": 14.7, "partly_crystallised": false, "density_g_cm3": 4.28, "optical_permittivity_zz": 2.884, "gap_ev": {"r2scan": 5.198, "hse06": 6.017, "dielectric_dependent_pbe0": 7.728, "dielectric_dependent_pbe0_with_vibrations": 7.797}, "cations": {"Be": {"anions_around": 3.312, "median_bond_angstrom": 1.572}, "Hf": {"anions_around": 6.083, "median_bond_angstrom": 2.09}}, "largest_force_left_ev_angstrom": 0.043, "structure_from_learned_potential": {"lattice_angstrom": [[11.309, 0.0, 0.0], [0.0, 11.309, 0.0], [0.0, 0.0, 11.309]], "sites_fractional": [["Be", 0.9018, 0.4351, 0.2849], ["Be", 0.13, 0.6137, 0.494], ["O", 0.307, 0.9789, 0.2409], ["O", 0.3865, 0.0926, 0.4222], ["O", 0.2455, 0.6727, 0.5502], ["O", 0.1952, 0.0903, 0.642], ["Hf", 0.661, 0.0473, 0.1762], ["Be", 0.4757, 0.8938, 0.9062], ["Be", 0.0865, 0.0939, 0.7411], ["O", 0.5551, 0.5841, 0.0961], ["O", 0.1219, 0.8823, 0.4854], ["Be", 0.375, 0.3329, 0.592], ["O", 0.6977, 0.1641, 0.0395], ["Be", 0.9494, 0.4288, 0.5277], ["O", 0.3302, 0.5314, 0.2989], ["O", 0.9764, 0.3181, 0.6163], ["Be", 0.7192, 0.7797, 0.6494], ["O", 0.6349, 0.3406, 0.513], ["Be", 0.4382, 0.6946, 0.0583], ["O", 0.8004, 0.7517, 0.9215], ["O", 0.6481, 0.3852, 0.9621], ["O", 0.7624, 0.3751, 0.2613], ["O", 0.9007, 0.9855, 0.4267], ["Be", 0.2595, 0.836, 0.9655], ["O", 0.9635, 0.0529, 0.6735], ["O", 0.3459, 0.9207, 0.9049], ["O", 0.7756, 0.1669, 0.5419], ["Be", 0.9325, 0.8961, 0.3238], ["Be", 0.6265, 0.2528, 0.9609], ["O", 0.9934, 0.4306, 0.1851], ["Hf", 0.6626, 0.2423, 0.6682], ["Hf", 0.9648, 0.8821, 0.5822], ["Be", 0.2949, 0.629, 0.6701], ["O", 0.8879, 0.972, 0.885], ["O", 0.2986, 0.33, 0.1672], ["Be", 0.254, 0.0001, 0.1171], ["Hf", 0.7232, 0.0139, 0.4702], ["Be", 0.7213, 0.5083, 0.6613], ["Be", 0.8365, 0.8876, 0.9814], ["Hf", 0.2197, 0.0381, 0.4818], ["O", 0.2649, 0.7729, 0.3456], ["O", 0.5603, 0.9493, 0.8099], ["Be", 0.0607, 0.5251, 0.1162], ["Be", 0.2755, 0.458, 0.1949], ["O", 0.3734, 0.735, 0.1727], ["Be", 0.4445, 0.2203, 0.7904], ["Be", 0.122, 0.7958, 0.357], ["Be", 0.2781, 0.0455, 0.8947], ["O", 0.0702, 0.6692, 0.3804], ["Be", 0.4021, 0.0682, 0.2856], ["O", 0.1005, 0.2313, 0.79], ["Be", 0.7728, 0.394, 0.8763], ["O", 0.8474, 0.7867, 0.3129], ["O", 0.564, 0.1907, 0.8522], ["Be", 0.4706, 0.6315, 0.8486], ["O", 0.9653, 0.8295, 0.0419], ["O", 0.8913, 0.2214, 0.1457], ["O", 0.2906, 0.4046, 0.9112], ["O", 0.5988, 0.5436, 0.5993], ["O", 0.4239, 0.6406, 0.7207], ["O", 0.0954, 0.1433, 0.4185], ["Be", 0.446, 0.9954, 0.5019], ["O", 0.7365, 0.1015, 0.76], ["Be", 0.7578, 0.6376, 0.8426], ["Be", 0.6006, 0.5081, 0.9843], ["Be", 0.5361, 0.4286, 0.5613], ["Be", 0.5599, 0.9131, 0.6754], ["Be", 0.278, 0.792, 0.4903], ["O", 0.8687, 0.2885, 0.9153], ["O", 0.7438, 0.1348, 0.3055], ["Hf", 0.6712, 0.7328, 0.0467], ["Be", 0.827, 0.2187, 0.0248], ["O", 0.0144, 0.5982, 0.0039], ["O", 0.4137, 0.425, 0.502], ["O", 0.8253, 0.5007, 0.5597], ["O", 0.0058, 0.8031, 0.7277], ["O", 0.8535, 0.5669, 0.3364], ["Hf", 0.2511, 0.2715, 0.0159], ["Be", 0.0657, 0.8619, 0.1319], ["O", 0.1409, 0.0126, 0.8458], ["O", 0.7329, 0.9041, 0.0815], ["O", 0.1954, 0.5341, 0.1107], ["Hf", 0.2125, 0.5644, 0.9263], ["Be", 0.8072, 0.6627, 0.2442], ["Be", 0.0142, 0.2966, 0.8938], ["Hf", 0.0488, 0.8719, 0.8771], ["O", 0.771, 0.6582, 0.7013], ["O", 0.2554, 0.3099, 0.6414], ["O", 0.0447, 0.4376, 0.8558], ["Hf", 0.7159, 0.4541, 0.4078], ["Be", 0.2336, 0.2001, 0.7268], ["O", 0.4806, 0.284, 0.6704], ["O", 0.7786, 0.8948, 0.6013], ["Be", 0.7984, 0.245, 0.2433], ["O", 0.0647, 0.5071, 0.5524], ["Be", 0.8597, 0.6271, 0.6016], ["O", 0.2095, 0.5546, 0.7441], ["O", 0.6527, 0.9273, 0.3298], ["Be", 0.6251, 0.0662, 0.8285], ["Hf", 0.9508, 0.1962, 0.4966], ["O", 0.9109, 0.7192, 0.5238], ["O", 0.178, 0.7478, 0.9024], ["O", 0.8252, 0.5235, 0.8822], ["Be", 0.5757, 0.5948, 0.2309], ["O", 0.2731, 0.0971, 0.0301], ["Be", 0.7117, 0.8113, 0.3055], ["O", 0.5024, 0.0885, 0.2003], ["Be", 0.4267, 0.4824, 0.3802], ["Be", 0.3125, 0.6618, 0.2717], ["O", 0.0774, 0.2812, 0.0228], ["O", 0.5854, 0.7831, 0.6398], ["Be", 0.3213, 0.8439, 0.2402], ["Hf", 0.119, 0.4059, 0.6954], ["O", 0.1852, 0.8889, 0.0726], ["O", 0.7229, 0.3863, 0.7367], ["O", 0.5154, 0.8069, 0.0054], ["O", 0.6112, 0.6149, 0.8881], ["O", 0.3784, 0.6319, 0.9497], ["O", 0.0515, 0.8769, 0.2637], ["O", 0.8212, 0.6475, 0.114], ["O", 0.5654, 0.0103, 0.57], ["Be", 0.5339, 0.6579, 0.6447], ["Be", 0.953, 0.5177, 0.9116], ["O", 0.92, 0.3524, 0.4075], ["Be", 0.9335, 0.6735, 0.3945], ["Be", 0.9136, 0.695, 0.0282], ["O", 0.5596, 0.5151, 0.3407], ["O", 0.3277, 0.1659, 0.8248], ["Be", 0.859, 0.0441, 0.7728], ["O", 0.6577, 0.704, 0.2461], ["Be", 0.9938, 0.3077, 0.1255], ["O", 0.3526, 0.9012, 0.5263]]}, "structure_after_r2scan": {"lattice_angstrom": [[11.426, 0.112, 0.04], [0.112, 11.197, 0.014], [0.04, 0.014, 11.303]], "sites_fractional": [["Be", 0.9023, 0.4347, 0.2845], ["Be", 0.1291, 0.6124, 0.4942], ["O", 0.3061, 0.98, 0.2424], ["O", 0.3842, 0.0951, 0.4222], ["O", 0.2444, 0.6693, 0.5493], ["O", 0.1938, 0.0879, 0.6392], ["Hf", 0.6579, 0.0505, 0.1771], ["Be", 0.4746, 0.8955, 0.9076], ["Be", 0.0868, 0.093, 0.739], ["O", 0.558, 0.5862, 0.0966], ["O", 0.1207, 0.8815, 0.4854], ["Be", 0.3775, 0.3328, 0.5926], ["O", 0.7001, 0.1668, 0.0411], ["Be", 0.9486, 0.4264, 0.5283], ["O", 0.3316, 0.5269, 0.2971], ["O", 0.9786, 0.3159, 0.6158], ["Be", 0.7196, 0.7815, 0.651], ["O", 0.6342, 0.3432, 0.5133], ["Be", 0.4422, 0.6954, 0.0595], ["O", 0.801, 0.7536, 0.9212], ["O", 0.6521, 0.3872, 0.9631], ["O", 0.765, 0.3777, 0.2588], ["O", 0.8979, 0.9855, 0.4275], ["Be", 0.2583, 0.8338, 0.9647], ["O", 0.9621, 0.0551, 0.673], ["O", 0.3446, 0.9156, 0.9023], ["O", 0.7737, 0.1673, 0.5432], ["Be", 0.9295, 0.8973, 0.322], ["Be", 0.6251, 0.2556, 0.9644], ["O", 0.9951, 0.429, 0.1858], ["Hf", 0.6591, 0.2444, 0.6689], ["Hf", 0.9641, 0.8815, 0.582], ["Be", 0.2959, 0.627, 0.6694], ["O", 0.8876, 0.9739, 0.8853], ["O", 0.2967, 0.3226, 0.1688], ["Be", 0.2528, 0.9978, 0.1182], ["Hf", 0.721, 0.0153, 0.4712], ["Be", 0.721, 0.51, 0.6611], ["Be", 0.8363, 0.8891, 0.9816], ["Hf", 0.2191, 0.0374, 0.4782], ["O", 0.2609, 0.7699, 0.3435], ["O", 0.5587, 0.9535, 0.8129], ["Be", 0.0621, 0.5226, 0.1157], ["Be", 0.2751, 0.4529, 0.196], ["O", 0.3771, 0.734, 0.1753], ["Be", 0.4423, 0.219, 0.7928], ["Be", 0.12, 0.7955, 0.3573], ["Be", 0.2768, 0.042, 0.892], ["O", 0.0691, 0.6684, 0.381], ["Be", 0.3995, 0.0715, 0.2849], ["O", 0.1028, 0.23, 0.788], ["Be", 0.7752, 0.3937, 0.8757], ["O", 0.8457, 0.7887, 0.3118], ["O", 0.559, 0.1932, 0.8604], ["Be", 0.4717, 0.6336, 0.8481], ["O", 0.9659, 0.8297, 0.0425], ["O", 0.8936, 0.2198, 0.1438], ["O", 0.2968, 0.4018, 0.9125], ["O", 0.6002, 0.5487, 0.598], ["O", 0.4234, 0.6431, 0.7205], ["O", 0.0918, 0.1405, 0.4173], ["Be", 0.4441, 0.9952, 0.5015], ["O", 0.7338, 0.1037, 0.7633], ["Be", 0.7598, 0.6388, 0.8421], ["Be", 0.6023, 0.5107, 0.9836], ["Be", 0.5376, 0.4365, 0.5571], ["Be", 0.5605, 0.9177, 0.6783], ["Be", 0.2765, 0.789, 0.4884], ["O", 0.8719, 0.2871, 0.914], ["O", 0.7421, 0.1376, 0.3035], ["Hf", 0.673, 0.7349, 0.0464], ["Be", 0.829, 0.2178, 0.0236], ["O", 0.0149, 0.5967, 0.0039], ["O", 0.4159, 0.4279, 0.5036], ["O", 0.8249, 0.4997, 0.5602], ["O", 0.0063, 0.8011, 0.7268], ["O", 0.8546, 0.5677, 0.3371], ["Hf", 0.2513, 0.2689, 0.0157], ["Be", 0.0654, 0.8611, 0.1319], ["O", 0.1398, 0.0099, 0.8442], ["O", 0.7327, 0.9063, 0.0815], ["O", 0.1958, 0.5314, 0.1112], ["Hf", 0.2177, 0.5639, 0.9262], ["Be", 0.8072, 0.6634, 0.2446], ["Be", 0.0157, 0.2957, 0.8923], ["Hf", 0.0472, 0.8711, 0.8759], ["O", 0.772, 0.6586, 0.7014], ["O", 0.257, 0.3087, 0.6385], ["O", 0.0447, 0.4367, 0.8533], ["Hf", 0.7188, 0.4537, 0.4077], ["Be", 0.2351, 0.1969, 0.7231], ["O", 0.4793, 0.2807, 0.6724], ["O", 0.7782, 0.8973, 0.6043], ["Be", 0.7994, 0.2453, 0.2399], ["O", 0.061, 0.5081, 0.5533], ["Be", 0.8621, 0.6253, 0.6026], ["O", 0.2128, 0.5516, 0.7443], ["O", 0.6508, 0.9303, 0.3309], ["Be", 0.6237, 0.0694, 0.8339], ["Hf", 0.9485, 0.1925, 0.4995], ["O", 0.9085, 0.7196, 0.5235], ["O", 0.1778, 0.7467, 0.9015], ["O", 0.8273, 0.5237, 0.8821], ["Be", 0.5774, 0.5965, 0.2318], ["O", 0.2721, 0.0927, 0.0283], ["Be", 0.7112, 0.8138, 0.3047], ["O", 0.4997, 0.0923, 0.2001], ["Be", 0.4291, 0.482, 0.3794], ["Be", 0.312, 0.6585, 0.2692], ["O", 0.0789, 0.2813, 0.0214], ["O", 0.5869, 0.7863, 0.6439], ["Be", 0.321, 0.843, 0.2424], ["Hf", 0.1189, 0.4049, 0.6937], ["O", 0.186, 0.8858, 0.0751], ["O", 0.7211, 0.3877, 0.7374], ["O", 0.5164, 0.8096, 0.0079], ["O", 0.612, 0.6172, 0.886], ["O", 0.3808, 0.6329, 0.9511], ["O", 0.0488, 0.8766, 0.2636], ["O", 0.8225, 0.6482, 0.1144], ["O", 0.5619, 0.0117, 0.5702], ["Be", 0.5336, 0.6622, 0.6456], ["Be", 0.9539, 0.517, 0.9121], ["O", 0.916, 0.3511, 0.4086], ["Be", 0.9336, 0.6724, 0.3948], ["Be", 0.9154, 0.6949, 0.0304], ["O", 0.5605, 0.5161, 0.3413], ["O", 0.3272, 0.1605, 0.8213], ["Be", 0.8575, 0.0476, 0.7738], ["O", 0.6591, 0.7051, 0.2471], ["Be", 0.9945, 0.306, 0.1242], ["O", 0.3533, 0.8972, 0.5188]]}, "run_times": ["r²SCAN and HSE06 on the channel's crystal in our DFT code (4 atoms): 11 s on 16 vCPUs (Intel Xeon).", "melt, quench and vibrations of the glass with PET-MAD, 6 runs (132 atoms): 2,787 to 2,950 s each on 4 vCPUs (AMD EPYC).", "r²SCAN relaxation of the glass in our DFT code, 6 runs (132 atoms): 144 to 952 s each on 16 vCPUs (AMD EPYC, Intel Xeon).", "levels of the glass in our DFT code, once with HSE06 and twice with dielectric-dependent PBE0, 6 runs (132 atoms): 293 to 838 s each on 16 vCPUs (AMD EPYC, Intel Xeon).", "melt and quench of the insulator on the channel with PET-MAD, 10 runs (320 atoms): 1,112 to 2,140 s each on 16 vCPUs (AMD EPYC, Intel Xeon).", "r²SCAN relaxation of the stack in our DFT code, 10 runs (410 atoms): 346 to 1,168 s each on 16 vCPUs (AMD EPYC, Intel Xeon)."]}